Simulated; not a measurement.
{"formula": "LaMg2Rh2", "space_group": "P4/mbm", "property": "electric field gradients and quadrupole couplings", "method": {"name": "r²SCAN", "program": "dft", "known_error": "In our tests on 74 crystals, 83 quadrupole couplings of various elements lay typically 10% from the measured ones, and within 25% four times in five, though small ones can be far off."}, "notes": ["The gradients are for atoms at rest. Vzz is the tensor's principal value of largest size. A coupling is the size of eQVzz/h, for the isotope's tabulated quadrupole moment Q (Stone, IAEA, INDC(NDS)-0833, 2021)."], "caution": "Some of these results are doubtful; see the notes after them.", "values": {"sites": {"La": {"Vzz_1e21_V_per_m2": 20.5, "asymmetry": 0.0, "Vzz_axis": "along c (towards a neighbouring La)", "isotope": "139La", "quadrupole_coupling_size_MHz": 102, "highest_NQR_line_MHz": 21.9}, "Mg": {"Vzz_1e21_V_per_m2": -0.91, "asymmetry": 0.19, "isotope": "25Mg", "quadrupole_coupling_size_MHz": 4.4, "highest_NQR_line_MHz": 1.31}, "Rh": {"Vzz_1e21_V_per_m2": 13.2, "asymmetry": 0.9}}}, "structure": {"cell": {"a": 7.686, "c": 3.168}, "sites": [["La", "2a", 0, 0, 0], ["Mg", "4h", 0.1296, 0.6296, 0.5], ["Rh", "4g", 0.3347, 0.8347, 0]], "relaxed_in": "r²SCAN", "starting_structure": "a calculated one from the Alexandria database"}, "ground_state": {"method": "r²SCAN", "program": "dft", "energy_above_hull_meV_per_atom": 46, "magnetic_order": "none"}, "notes_on_the_results": {"notes": ["At Mg and Rh, a coarser mesh of k-points may change the gradient by up to a quarter, or by 0.04 × 10²¹ V/m² where it is small.", "Where the asymmetry is near 1, Vzz's sign and axis say little."]}, "run_times": {"this_property": ["r²SCAN single point with electric field gradients (10 atoms, 2,106 k-points): 16 s on 16 vCPUs (AMD EPYC).", "r²SCAN single point with electric field gradients (10 atoms, 980 k-points): 30 s on 4 vCPUs (AMD EPYC).", "Together these used 6.3 vCPU-minutes."]}}